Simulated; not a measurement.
{"formula": "Ru2MnGe", "space_group": "Fm-3m", "property": "surface energy and work function", "of": {"face": "(1 1 1)", "terminations": ["half a plane of Ru, with Ge at 0.85 Å beneath it as cut", "half a plane of Ru, with Mn at 0.87 Å beneath it as cut"]}, "method": {"name": "r²SCAN on a slab", "program": "dft", "known_error": "In our r²SCAN tests on four faces of Fe and Ni, work functions were 0.25 to 1.0 eV too low, and Fe's mean surface energy matched measurement; other magnets' are untested."}, "notes": ["Those differ slightly, which adds to the error of any difference between the runs, and can by itself fail a check.", "The slab was started in the crystal's magnetic order, and no other was tried at the face.", "The surface stress is rough: in our test on one face of a metal, it went from 0.8 to 1.9 N/m with the mesh and the thickness.", "The moments are sizes, for each element's outermost atoms, however deep those lie. Each is within a sphere whose radius is about 0.4 of its atom's shortest bond, so a change in that bond at the face changes the value by that alone.", "The cut leaves half of one plane on each side, and a face that ends in a whole plane can have very different values.", "The slab's two sides differ, so its energy and stress are their means, and any pair of numbers is in the order of the terminations.", "The slab is bare and stoichiometric. A learned potential (PET-OMat) chose its cut and starting positions, from which r²SCAN relaxed it, with its middle held. A reconstruction may have been missed, and no other thickness was tried.", "The remaining notes are on the crystal's structure and ground state.", "r²SCAN can give a metal moments that are too large, or that the real one lacks, and can choose the wrong order."], "caution": "The crystal's structure or ground state is in some doubt; see the notes after the results.", "values": {"mean_surface_energy_J_per_m2": 2.55, "work_function_eV": [4.36, 4.28], "mean_tensile_surface_stress_averaged_over_directions_N_per_m": 2.2, "outer_atoms_move_out_from_slab_middle_A": [{"Ru": -0.24}, {"Ru": -0.31}], "moment_within_spheres_of_topmost_atoms_μB": [{"Mn": {"least": 2.99, "greatest": 3.39}}, {"Mn": 3.92}], "their_moment_within_spheres_in_the_crystal_μB": [{"Mn": 3.37}, {"Mn": 3.37}]}, "structure": {"cell": {"a": 5.971}, "sites": [["Ru", "8c", 0.25, 0.25, 0.25], ["Mn", "4a", 0, 0, 0], ["Ge", "4b", 0.5, 0.5, 0.5]], "relaxed_in": "r²SCAN", "starting_structure": "a calculated one from the Materials Cloud three-dimensional crystals database, as copied in the data set Massive Atomic Diversity", "slab": {"atoms": 32, "thickness_A": 13.8, "surface_cell": {"a": 4.22, "b": 7.31, "gamma": 90.0}}}, "ground_state": {"method": "r²SCAN", "program": "dft", "energy_above_hull_meV_per_atom": 0, "magnetic_order": "antiferromagnetic"}, "notes_on_the_results": {"notes": ["The cut breaks 19.4 Mn–Ge (2.99 Å), 19.4 Ru–Ge (2.58 to 2.60 Å), 19.4 Ru–Mn (2.58 to 2.59 Å) and 19.4 Ru–Ru (2.97 to 3.00 Å) bonds per nm², for the two new faces together.", "Another cut of this face gives 2.65 J/m², as the mean of its two sides.", "Another cut of this face gives 2.73 J/m².", "The remaining notes are on the crystal's structure and ground state.", "In its magnetic order, a distortion shifts atoms by up to 0.01 Å, which is averaged out in the structure that is given."]}, "run_times": {"this_property": ["The learned potential PET-OMat, first guess at the structure, which DFT may not use (8 atoms): 9 s on 4 vCPUs (Intel Xeon).", "The learned potential PET-OMat, screening and relaxations of candidate slabs, 3 runs (at most 96 atoms): from 22 s (1 face) to 65 s (7 faces) on 16 vCPUs, summing to 1.8 min.", "r²SCAN relaxation in a fixed cell, 4 runs (spin-polarised, cell with vacuum): from 32 s (16 atoms, 81 k-points, 5 steps) to 3.0 min (32 atoms, 45 k-points, 6 steps) on 16 vCPUs (AMD EPYC), summing to 6.0 min.", "r²SCAN single point, 7 runs (spin-polarised): from 23 s (8 atoms, 1,690 k-points) to 2.4 min (32 atoms, 104 k-points, cell with vacuum) on 16 vCPUs (AMD EPYC), summing to 11 min.", "r²SCAN single point, 2 runs (spin-polarised, cell with vacuum): 61 s (16 atoms, 169 k-points) and 8.4 min (32 atoms, 104 k-points) on 16 vCPUs (AMD EPYC).", "r²SCAN relaxation in a fixed cell (32 atoms, 45 k-points, spin-polarised, cell with vacuum, 4 steps): 11 min on 16 vCPUs (AMD EPYC).", "Together these used 10 vCPU-hours.", "These runs were for 5 cuts of its faces together."]}}